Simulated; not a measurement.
{"formula": "YIrGaAl4", "space_group": "P4/mmm", "property": "orbital make-up of the electronic states", "method": {"name": "r²SCAN, with Löwdin's projections of the states", "program": "our DFT code", "known_error": "In our tests on 61 crystals, our DFT code and VASP agreed within 0.05 eV on a centre and 1 point on a share nine times in ten, but another choice of orbitals often changes a share by 10 to 60% of itself, and typically moves a centre by 0.1 eV, or by 0.3 for an early metal's d and 0.7 for a metal's p."}, "notes": ["Our DFT code projects the states on free atoms' orbitals, made orthogonal by Löwdin's method, and our own script averages over energy, so counts and shares are approximate.", "A shell's centre is the mean energy of the middle 80% of its filled states, over all its element's atoms, and its marks are the means around their 10% and 90% points. Its count includes its share of the bonds, so a formally empty shell has one too.", "Energies are from the Fermi level, and states are counted down to −12 eV, or −17 for Y 4d, Ga 4s, Ga 4p and Al 3p. A shell may have gaps between its marks, so its centre is a mean and needn't be a level. Weight in a distant band can pull a mark far out, and the centre too.", "Densities of states are of both spins, and are converged to about 5%, except beside narrow peaks and in dips. Those at the Fermi level are averaged over about 0.1 eV, so beside a steep edge they take in its tail.", "The rest of the states lies in shells that aren't named, such as most elements' outer s, or in no orbital, as between the atoms. Most metals' empty p shells aren't projected on, so their neighbours' counts and shares take in part of that weight.", "The d shell of Y is wide enough to take in part of the neighbours' states, so its weight in the filled states and at the Fermi level can be too high.", "These states are calculated without spin–orbit coupling, which would split Ir 5d."], "structure": {"cell": {"a": 4.271, "c": 6.902}, "sites": [["Y", "1a", 0, 0, 0], ["Ir", "1b", 0, 0, 0.5], ["Ga", "1c", 0.5, 0.5, 0], ["Al", "4i", 0, 0.5, 0.3064]], "relaxed_in": "r²SCAN", "starting_structure": "a calculated one from the Open Quantum Materials Database"}, "values": {"filled_shells": {"Y 4d": {"electrons_per_atom": 2.6, "centre_eV": -2.78, "lower_mark_eV": -6.6, "upper_mark_eV": -0.6}, "Ir 5d": {"electrons_per_atom": 8.2, "centre_eV": -3.95, "lower_mark_eV": -5.7, "upper_mark_eV": -1.9}, "Ga 4s": {"electrons_per_atom": 1.0, "centre_eV": -6.62, "lower_mark_eV": -8.9, "upper_mark_eV": -3.7}, "Ga 4p": {"electrons_per_atom": 2.2, "centre_eV": -3.07, "lower_mark_eV": -6.9, "upper_mark_eV": -1.1}, "Al 3p": {"electrons_per_atom": 2.0, "centre_eV": -3.92, "lower_mark_eV": -8.0, "upper_mark_eV": -1.0}}, "states_at_the_fermi_level_per_eV_per_atom": 0.22, "mean_states_per_eV_per_atom_in_ranges_from_the_fermi_level": {"−1.5 to 0 eV": 0.3, "−0.3 to 0 eV": 0.23, "0 to 0.3 eV": 0.22, "0 to 1.5 eV": 0.33}, "shares_at_the_fermi_level_percent": {"Al 3p": 39, "Y 4d": 25, "Ir 5d": 14, "Ga 4p": 12, "Ga 4s": 1, "the rest": 10}, "states_at_the_fermi_level_per_eV_per_atom_of_its_element": {"Y 4d": 0.37, "Ir 5d": 0.21, "Ga 4s": 0.008, "Ga 4p": 0.18, "Al 3p": 0.15}}, "ground_state": {"method": "r²SCAN", "program": "our DFT code", "energy_above_hull_meV_per_atom": 35, "magnetic_order": "none"}, "notes_on_the_results": {"notes": ["Within 1.5 eV of the Fermi level the density of states, per eV and atom and averaged over about 0.1 eV, is highest (0.45) at +1.15 eV. Within 1.5 eV of the Fermi level it is lowest (0.22) at the Fermi level."]}, "run_times": {"this_property": ["Our DFT code, r²SCAN single point with density of states (7 atoms, 320 k-points, 2,250-point k-mesh for the density of states): 24 s on 4 vCPUs (AMD EPYC)."]}}